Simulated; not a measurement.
{"material": "amorphous B₀.₆Sm₀.₄O₁.₅ on monolayer WSe₂", "family": "amorphous insulators on monolayer channels", "design": {"channel": "WSe2", "host": "B", "guest": "Sm", "share": 0.4, "nitrogen": 0}, "what": "one periodic stack of amorphous B₀.₆Sm₀.₄O₁.₅ and monolayer WSe₂, with two interfaces", "formula": "Sm22W12B32H8O85Se24", "method": "A stack is periodic, with one perfect trigonal prismatic sheet of 12 formula units between the two faces of a film of the insulator. The film was melted and quenched alone by the learned potential PET-MAD, with every mass set to 25 u, and four hydrogens on each face, which extra anions balance (two H₂O in an oxide). Restraints kept it within 21 Å, the anions apart, and each hydrogen on an anion near its face. That potential, with D3's dispersion, laid the sheet on the film and set the stack's height. Then r²SCAN+rVV10 relaxed its atoms for up to about eight steps at Γ, and r²SCAN at one other k-point lined up the sheet and the film's middle by the potentials at their atoms. The insulator's edges are medians over 6 cells of the glass alone, which PET-MAD quenched and r²SCAN relaxed. They are from PBE0 with 1/ε∞ of exact exchange, in one snapshot of PET-MAD's zero-point and 300 K vibrations. The sheet is cut from the 2H crystal, as r²SCAN+rVV10 relaxes that. Its edges are the free sheet's in HSE06, each moved as spin–orbit coupling moves r²SCAN's. The code is our DFT code, but for the crystal, the spin–orbit shifts and the glass's ε∞, which are VASP's.", "check_against_measurements": {"summary": "This method failed its check, against 20 barriers for holes by photoemission on MoS₂ and WS₂ of one or more layers. A change of insulator was 1.31 eV off (root mean square), where 0.5 was allowed and predicting no change gives 1.28. The values were 1.0 eV off, and the worst, one each of TiO₂ and ZnO, 2.5 eV. Three changes of channel on silica were 0.95 eV off, against 0.57. Six conduction edges by internal photoemission were from 0.4 eV too low to 1.4 eV too high. These figures are from before hydrogen was tethered to the anions in the melt. The channel's gap, which the barrier for electrons subtracts, is unchecked, as are the density, the permittivity and the bonds.", "properties": {}}, "known_limit": "Where our DFT code holds a lanthanide's 4f shell in the core, it uses pslibrary's PAW files with an added f projector. That projector was set by agreement with VASP, so a repeat in VASP isn't wholly independent.", "caveats": ["The barriers rest on the dipoles of the film's faces, which the potential and the assumed amount of hydrogen set, and the standard errors leave that out. The potential feels no long-range field, and nothing keeps a film unpolarised. So a stack's barriers are for the film's middle, between faces whose own can differ by 2 eV. An insulator that is grown on a sheet may meet it quite differently, and its screening of the sheet's gap isn't included.", "A stack has a gap if r²SCAN gives it over 0.3 eV at its one k-point. The others are averaged in, and the mean is unsound if they are the majority.", "The learned potential treated Sm as Y. DFT has Sm with its 4f shell in the core, so the edges leave out any 4f levels.", "By our own rule, a cell is partly crystallised if its cations' strongest Bragg peak is over half a perfect crystal's. Glassy ones have 0.15 to 0.4 of it, and some lie between.", "The hybrid's gaps of these glasses can miss those of real films by about 2 eV either way. Silica's is 9.9 eV against a measured 8.9 (Afanas'ev and Stesmans, 2000).", "The quick quench leaves defects in some films, such as molecules of water, or silicon with under four anions."], "this_stack": {"electron_barrier_ev": 2.187, "hole_barrier_ev": 3.293, "r2scan_gap_at_one_k_point_ev": 2.272}, "mean_of_all_stacks": {"electron_barrier_ev": 2.225, "hole_barrier_ev": 3.255, "percent_with_a_gap": 100.0}, "partly_crystallised": false, "strongest_bragg_peak_of_the_cations": 0.181, "closest_pair_across_without_hydrogen": {"atoms": "Se–B", "angstrom": 3.05}, "hydrogens_on_no_anion": 0, "oxygens_with_two_or_more_hydrogens": 0, "quench_ps": 15.3, "structure_from_learned_potential": {"lattice_angstrom": [[11.424, 0.0, 0.0], [-5.712, 9.894, 0.0], [0.0, 0.0, 25.691]], "sites_fractional": [["W", 0.1788, 0.6781, 0.0647], ["Se", 0.8467, 0.3454, 0.9999], ["Se", 0.8456, 0.3458, 0.1297], ["W", 0.3468, 0.0123, 0.0652], ["Se", 0.0127, 0.6796, 1.0], ["Se", 0.0125, 0.6784, 0.1295], ["W", 0.1804, 0.1793, 0.0657], ["Se", 0.8468, 0.8461, 0.0004], ["Se", 0.8457, 0.8448, 0.1299], ["W", 0.3464, 0.5117, 0.0648], ["Se", 0.0134, 0.1783, 0.0013], ["Se", 0.0126, 0.1785, 0.1303], ["W", 0.5127, 0.8449, 0.0645], ["Se", 0.1789, 0.511, 0.0003], ["Se", 0.1796, 0.5123, 0.1295], ["W", 0.513, 0.346, 0.0647], ["Se", 0.1807, 0.0127, 0.0012], ["Se", 0.1803, 0.012, 0.13], ["W", 0.6792, 0.6786, 0.0647], ["Se", 0.3456, 0.3448, 0.0001], ["Se", 0.3472, 0.3462, 0.13], ["W", 0.8462, 0.0118, 0.0654], ["Se", 0.5127, 0.6784, 0.9997], ["Se", 0.5126, 0.6789, 0.1294], ["W", 0.6797, 0.1794, 0.0648], ["Se", 0.3457, 0.8453, 0.0003], ["Se", 0.3459, 0.8441, 0.129], ["W", 0.8459, 0.5121, 0.0646], ["Se", 0.5125, 0.1785, 0.0], ["Se", 0.5132, 0.1797, 0.1293], ["W", 0.0128, 0.8456, 0.0653], ["Se", 0.6793, 0.5123, 0.9997], ["Se", 0.6796, 0.5124, 0.1295], ["W", 0.0125, 0.3451, 0.0653], ["Se", 0.6804, 0.0123, 0.0003], ["Se", 0.6783, 0.0118, 0.1295], ["O", 0.7999, 0.6669, 0.2996], ["Sm", 0.2261, 0.9827, 0.7109], ["O", 0.7562, 0.8587, 0.6306], ["O", 0.5669, 0.3373, 0.6034], ["B", 0.8127, 0.2149, 0.607], ["O", 0.8961, 0.6015, 0.4038], ["Sm", 0.1483, 0.0336, 0.4107], ["O", 0.6645, 0.6652, 0.7672], ["O", 0.9643, 0.9448, 0.3422], ["O", 0.5905, 0.8615, 0.6829], ["O", 0.3426, 0.8641, 0.4656], ["O", 0.2023, 0.4196, 0.3698], ["O", 0.8829, 0.7001, 0.7836], ["Sm", 0.4811, 0.3855, 0.3958], ["Sm", 0.6284, 0.469, 0.5254], ["B", 0.9433, 0.5064, 0.8435], ["O", 0.4043, 0.3796, 0.5307], ["Sm", 0.7119, 0.4921, 0.7529], ["B", 0.1643, 0.2309, 0.755], ["O", 0.5887, 0.7651, 0.5297], ["O", 0.7524, 0.0765, 0.4412], ["O", 0.7069, 0.1327, 0.6384], ["Sm", 0.5787, 0.7652, 0.8209], ["O", 0.1167, 0.6829, 0.4683], ["O", 0.7661, 0.918, 0.3843], ["O", 0.1311, 0.5837, 0.757], ["O", 0.5033, 0.8739, 0.8844], ["O", 0.0696, 0.6138, 0.3155], ["O", 0.4086, 0.1167, 0.5317], ["B", 0.6781, 0.5973, 0.313], ["B", 0.5017, 0.1893, 0.7156], ["B", 0.3056, 0.5296, 0.3956], ["B", 0.3698, 0.8456, 0.8699], ["B", 0.1737, 0.7033, 0.7374], ["B", 0.8843, 0.3405, 0.8031], ["O", 0.9802, 0.3881, 0.5224], ["O", 0.9215, 0.8594, 0.4248], ["O", 0.3359, 0.18, 0.4561], ["Sm", 0.2352, 0.5324, 0.8161], ["B", 0.307, 0.0196, 0.8361], ["O", 0.7662, 0.7131, 0.5312], ["B", 0.8756, 0.9038, 0.3858], ["O", 0.0069, 0.9962, 0.5768], ["O", 0.1638, 0.2354, 0.8832], ["O", 0.9793, 0.615, 0.8702], ["O", 0.1988, 0.8528, 0.2431], ["Sm", 0.3863, 0.8941, 0.3742], ["O", 0.8401, 0.2291, 0.7775], ["B", 0.9722, 0.7398, 0.6998], ["O", 0.4519, 0.0828, 0.6813], ["O", 0.3564, 0.8238, 0.2931], ["O", 0.933, 0.086, 0.282], ["O", 0.0575, 0.9947, 0.892], ["Sm", 0.5281, 0.1187, 0.5988], ["O", 0.6341, 0.2749, 0.7228], ["O", 0.8262, 0.4778, 0.5207], ["O", 0.3537, 0.9589, 0.8704], ["B", 0.5308, 0.4232, 0.6246], ["O", 0.4362, 0.5665, 0.8522], ["B", 0.7216, 0.805, 0.5262], ["O", 0.3076, 0.8163, 0.7344], ["B", 0.9518, 0.9961, 0.5295], ["O", 0.6874, 0.4081, 0.377], ["O", 0.037, 0.0667, 0.4904], ["O", 0.7728, 0.2748, 0.5677], ["B", 0.0796, 0.6961, 0.5947], ["Sm", 0.031, 0.7875, 0.309], ["B", 0.7585, 0.521, 0.4069], ["O", 0.938, 0.2331, 0.6133], ["B", 0.4382, 0.2495, 0.7989], ["O", 0.5561, 0.8655, 0.4187], ["O", 0.5567, 0.5295, 0.3276], ["O", 0.025, 0.9427, 0.2563], ["O", 0.9265, 0.1019, 0.879], ["B", 0.3179, 0.7828, 0.6115], ["O", 0.997, 0.8643, 0.68], ["O", 0.1541, 0.9041, 0.4811], ["O", 0.0919, 0.7536, 0.7192], ["O", 0.4171, 0.382, 0.6555], ["O", 0.5263, 0.0972, 0.3677], ["Sm", 0.6797, 0.0872, 0.7236], ["O", 0.8007, 0.8145, 0.835], ["O", 0.5281, 0.3789, 0.8019], ["O", 0.6855, 0.5491, 0.4434], ["O", 0.4438, 0.8839, 0.5965], ["O", 0.2502, 0.1457, 0.6347], ["B", 0.8668, 0.3906, 0.5363], ["O", 0.8577, 0.6229, 0.6867], ["O", 0.2093, 0.8054, 0.6098], ["B", 0.3076, 0.4166, 0.5288], ["O", 0.4016, 0.5237, 0.425], ["O", 0.2818, 0.7207, 0.8572], ["O", 0.0751, 0.1946, 0.4016], ["B", 0.4171, 0.8108, 0.7568], ["O", 0.1747, 0.3122, 0.5268], ["Sm", 0.6896, 0.228, 0.4113], ["Sm", 0.9391, 0.7143, 0.481], ["O", 0.5283, 0.9255, 0.7755], ["O", 0.1221, 0.1184, 0.7317], ["O", 0.4063, 0.6891, 0.7665], ["Sm", 0.1294, 0.4453, 0.5907], ["O", 0.2803, 0.257, 0.3612], ["Sm", 0.8398, 0.7281, 0.616], ["Sm", 0.2236, 0.1364, 0.5395], ["O", 0.993, 0.4113, 0.8405], ["B", 0.2089, 0.8207, 0.4724], ["B", 0.7225, 0.9071, 0.6736], ["O", 0.6071, 0.5606, 0.6129], ["Sm", 0.0033, 0.0913, 0.6516], ["B", 0.4393, 0.1838, 0.485], ["B", 0.9736, 0.9934, 0.2895], ["O", 0.2018, 0.948, 0.8027], ["Sm", 0.0558, 0.5431, 0.3962], ["O", 0.0396, 0.5673, 0.6055], ["O", 0.3744, 0.1608, 0.8394], ["B", 0.1848, 0.2879, 0.3755], ["B", 0.6912, 0.953, 0.4168], ["O", 0.1897, 0.897, 0.3668], ["B", 0.7841, 0.7324, 0.7938], ["O", 0.8345, 0.4343, 0.8067], ["O", 0.8213, 0.0111, 0.7028], ["B", 0.3343, 0.8951, 0.2583], ["O", 0.8149, 0.9402, 0.5216], ["B", 0.2859, 0.2793, 0.6452], ["O", 0.3288, 0.5449, 0.5383], ["Sm", 0.5152, 0.7227, 0.6131], ["O", 0.3029, 0.6594, 0.6255], ["O", 0.9993, 0.7354, 0.5696], ["O", 0.4009, 0.1834, 0.7486], ["Sm", 0.4181, 0.715, 0.4735], ["O", 0.9154, 0.3414, 0.415], ["B", 0.0493, 0.1068, 0.8853], ["O", 0.5697, 0.2747, 0.4716], ["O", 0.2068, 0.3422, 0.7766], ["Sm", 0.9671, 0.2241, 0.4658], ["Sm", 0.0091, 0.8167, 0.8502], ["O", 0.2896, 0.6409, 0.3992], ["O", 0.1846, 0.3093, 0.6438], ["O", 0.4292, 0.0144, 0.2349], ["H", 0.1902, 0.9218, 0.2244], ["H", 0.1552, 0.6388, 0.2989], ["H", 0.9492, 0.1174, 0.2466], ["H", 0.5164, 0.0464, 0.2505], ["H", 0.4603, 0.4986, 0.8431], ["H", 0.9401, 0.1903, 0.8714], ["H", 0.5604, 0.9682, 0.8929], ["H", 0.2447, 0.2288, 0.883]]}, "structure_after_r2scan": {"lattice_angstrom": [[11.424, 0.0, 0.0], [-5.712, 9.894, 0.0], [0.0, 0.0, 25.691]], "sites_fractional": [["W", 0.209, 0.6904, 0.0621], ["Se", 0.8767, 0.358, 0.9964], ["Se", 0.876, 0.3588, 0.1267], ["W", 0.3765, 0.025, 0.0626], ["Se", 0.0437, 0.6926, 0.9969], ["Se", 0.0417, 0.6902, 0.1268], ["W", 0.21, 0.1909, 0.0621], ["Se", 0.8779, 0.8588, 0.9962], ["Se", 0.8751, 0.8565, 0.1269], ["W", 0.3762, 0.5247, 0.061], ["Se", 0.0425, 0.1906, 0.9981], ["Se", 0.0427, 0.191, 0.1272], ["W", 0.5434, 0.858, 0.0618], ["Se", 0.2086, 0.5244, 0.9964], ["Se", 0.2104, 0.5244, 0.1269], ["W", 0.5432, 0.3583, 0.061], ["Se", 0.2109, 0.0245, 0.9971], ["Se", 0.2096, 0.0249, 0.1275], ["W", 0.7098, 0.6914, 0.0609], ["Se", 0.3754, 0.3569, 0.9962], ["Se", 0.3773, 0.359, 0.1263], ["W", 0.8759, 0.0238, 0.0621], ["Se", 0.5429, 0.6924, 0.9959], ["Se", 0.5432, 0.6907, 0.1262], ["W", 0.71, 0.1918, 0.0617], ["Se", 0.3753, 0.8578, 0.9981], ["Se", 0.3763, 0.8569, 0.127], ["W", 0.8758, 0.5248, 0.0612], ["Se", 0.5425, 0.1901, 0.9965], ["Se", 0.5441, 0.1933, 0.1266], ["W", 0.0434, 0.8585, 0.0622], ["Se", 0.7097, 0.5247, 0.9957], ["Se", 0.7092, 0.5249, 0.1261], ["W", 0.0429, 0.3583, 0.062], ["Se", 0.7103, 0.0249, 0.997], ["Se", 0.7093, 0.0249, 0.127], ["O", 0.7821, 0.642, 0.2887], ["Sm", 0.215, 0.9699, 0.7108], ["O", 0.744, 0.8424, 0.6358], ["O", 0.5512, 0.3164, 0.6017], ["B", 0.8009, 0.2025, 0.6093], ["O", 0.9165, 0.6107, 0.391], ["Sm", 0.1354, 0.0214, 0.4067], ["O", 0.6597, 0.6785, 0.7728], ["O", 0.9448, 0.9224, 0.3399], ["O", 0.5695, 0.8475, 0.6827], ["O", 0.349, 0.8886, 0.4603], ["O", 0.2107, 0.4142, 0.3701], ["O", 0.9046, 0.776, 0.7738], ["Sm", 0.4763, 0.3467, 0.384], ["Sm", 0.6131, 0.4696, 0.5192], ["B", 0.9299, 0.5234, 0.8463], ["O", 0.3862, 0.3627, 0.5364], ["Sm", 0.6794, 0.4877, 0.7564], ["B", 0.1527, 0.2315, 0.7545], ["O", 0.5798, 0.7364, 0.5296], ["O", 0.7581, 0.0749, 0.4396], ["O", 0.6963, 0.1197, 0.6407], ["Sm", 0.5526, 0.7557, 0.8358], ["O", 0.1391, 0.6881, 0.4681], ["O", 0.7506, 0.9024, 0.384], ["O", 0.1054, 0.5863, 0.776], ["O", 0.5204, 0.9299, 0.8874], ["O", 0.0844, 0.6001, 0.3052], ["O", 0.4115, 0.1115, 0.5255], ["B", 0.6603, 0.5675, 0.301], ["B", 0.4894, 0.1854, 0.716], ["B", 0.3218, 0.5142, 0.3983], ["B", 0.379, 0.854, 0.8792], ["B", 0.1468, 0.6971, 0.7487], ["B", 0.8549, 0.3468, 0.8124], ["O", 0.9738, 0.3924, 0.5284], ["O", 0.9078, 0.8471, 0.4242], ["O", 0.3265, 0.1736, 0.453], ["Sm", 0.2134, 0.5142, 0.8302], ["B", 0.3047, 0.006, 0.8367], ["O", 0.7703, 0.7085, 0.5306], ["B", 0.8597, 0.8868, 0.3844], ["O", 0.9904, 0.9791, 0.5776], ["O", 0.1598, 0.3018, 0.8827], ["O", 0.9718, 0.6385, 0.869], ["O", 0.19, 0.8468, 0.2382], ["Sm", 0.3924, 0.9014, 0.3682], ["O", 0.805, 0.2311, 0.7893], ["B", 0.9414, 0.7481, 0.7198], ["O", 0.4488, 0.0734, 0.6849], ["O", 0.364, 0.8356, 0.2846], ["O", 0.9062, 0.0576, 0.279], ["O", 0.0949, 0.0649, 0.8859], ["Sm", 0.5142, 0.0983, 0.598], ["O", 0.6199, 0.2777, 0.7227], ["O", 0.8128, 0.4707, 0.527], ["O", 0.3019, 0.9168, 0.8745], ["B", 0.5236, 0.4069, 0.6228], ["O", 0.4223, 0.538, 0.8579], ["B", 0.7154, 0.7914, 0.5264], ["O", 0.2847, 0.799, 0.7401], ["B", 0.9372, 0.9827, 0.5303], ["O", 0.706, 0.4123, 0.3677], ["O", 0.0232, 0.0517, 0.491], ["O", 0.7608, 0.2597, 0.5686], ["B", 0.0856, 0.7046, 0.6], ["Sm", 0.0153, 0.7589, 0.3053], ["B", 0.7784, 0.5251, 0.3974], ["O", 0.9268, 0.2245, 0.6169], ["B", 0.4297, 0.2341, 0.8001], ["O", 0.5524, 0.8715, 0.4235], ["O", 0.5384, 0.496, 0.3145], ["O", 0.0122, 0.9257, 0.2544], ["O", 0.9316, 0.1313, 0.8712], ["B", 0.3149, 0.7709, 0.6132], ["O", 0.986, 0.8663, 0.6842], ["O", 0.1489, 0.9014, 0.48], ["O", 0.0675, 0.7436, 0.7266], ["O", 0.4123, 0.3767, 0.6546], ["O", 0.5111, 0.1201, 0.3652], ["Sm", 0.6588, 0.0763, 0.7294], ["O", 0.7945, 0.8207, 0.8412], ["O", 0.4942, 0.3658, 0.8072], ["O", 0.7143, 0.5492, 0.4382], ["O", 0.4301, 0.8509, 0.5842], ["O", 0.2486, 0.1366, 0.6359], ["B", 0.8545, 0.3833, 0.5409], ["O", 0.8325, 0.6276, 0.6984], ["O", 0.2175, 0.8111, 0.6173], ["B", 0.2926, 0.4032, 0.5341], ["O", 0.4118, 0.491, 0.4233], ["O", 0.3333, 0.7221, 0.8736], ["O", 0.0679, 0.1904, 0.4004], ["B", 0.3929, 0.7901, 0.7622], ["O", 0.1597, 0.3013, 0.5305], ["Sm", 0.6961, 0.2295, 0.4096], ["Sm", 0.9378, 0.6996, 0.4792], ["O", 0.5044, 0.907, 0.7796], ["O", 0.1137, 0.115, 0.7355], ["O", 0.383, 0.6699, 0.7739], ["Sm", 0.1174, 0.4394, 0.5998], ["O", 0.2606, 0.2331, 0.3536], ["Sm", 0.8454, 0.7173, 0.6189], ["Sm", 0.2145, 0.1185, 0.5405], ["O", 0.9603, 0.4143, 0.8506], ["B", 0.2146, 0.8299, 0.4697], ["B", 0.7025, 0.8907, 0.6773], ["O", 0.6062, 0.5441, 0.6112], ["Sm", 0.9851, 0.0702, 0.6565], ["B", 0.4331, 0.1793, 0.4798], ["B", 0.9544, 0.9709, 0.287], ["O", 0.1988, 0.9578, 0.8032], ["Sm", 0.0815, 0.5463, 0.3899], ["O", 0.0324, 0.5761, 0.6153], ["O", 0.408, 0.1382, 0.8374], ["B", 0.1784, 0.2765, 0.3727], ["B", 0.6879, 0.9482, 0.4181], ["O", 0.1802, 0.8749, 0.3651], ["B", 0.7833, 0.762, 0.7937], ["O", 0.8184, 0.4515, 0.8101], ["O", 0.7983, 0.9924, 0.7088], ["B", 0.3274, 0.9033, 0.253], ["O", 0.7993, 0.9287, 0.523], ["B", 0.2799, 0.2688, 0.6468], ["O", 0.3178, 0.533, 0.5449], ["Sm", 0.5035, 0.6891, 0.6158], ["O", 0.2949, 0.6522, 0.6337], ["O", 0.0188, 0.7478, 0.5687], ["O", 0.3883, 0.1809, 0.7481], ["Sm", 0.4037, 0.728, 0.4829], ["O", 0.9266, 0.3511, 0.4169], ["B", 0.0621, 0.1611, 0.8808], ["O", 0.5614, 0.2762, 0.4641], ["O", 0.1871, 0.3453, 0.7724], ["Sm", 0.971, 0.2262, 0.4702], ["Sm", 0.0116, 0.8548, 0.8566], ["O", 0.3135, 0.6307, 0.4038], ["O", 0.1773, 0.2962, 0.6483], ["O", 0.4099, 0.0323, 0.2339], ["H", 0.17, 0.9136, 0.2237], ["H", 0.1671, 0.6339, 0.2853], ["H", 0.9197, 0.0865, 0.2432], ["H", 0.4986, 0.0716, 0.2489], ["H", 0.4435, 0.4727, 0.8424], ["H", 0.9219, 0.2098, 0.8667], ["H", 0.5607, 0.027, 0.8886], ["H", 0.2482, 0.3169, 0.8921]]}, "definitions": "The barrier for holes is the channel's valence edge less the insulator's, and that for electrons is the insulator's conduction edge less the channel's. By our own rule, the glass's valence edge passes over one filled level for every 20 anions, which in oxides usually puts it 0.2 to 0.7 eV under the highest, and with nitrogen can put it further. Its conduction edge passes over up to as many empty levels that are spread over fewer than ten atoms.", "run_times": ["r²SCAN and HSE06 on the channel in our DFT code, 2 runs (3 to 12 atoms): 24 to 45 s each on 16 vCPUs (AMD EPYC, Intel Xeon).", "melt, quench and vibrations of the glass with PET-MAD, 6 runs (115 atoms): 2,542 to 2,805 s each on 4 vCPUs (AMD EPYC).", "r²SCAN relaxation of the glass in our DFT code, 6 runs (115 atoms): 253 to 701 s each on 16 vCPUs (AMD EPYC, Intel Xeon).", "levels of the glass in our DFT code, once with HSE06 and twice with dielectric-dependent PBE0, 6 runs (115 atoms): 222 to 507 s each on 16 vCPUs (AMD EPYC, Intel Xeon).", "melt and quench of the film with PET-MAD, 16 runs (147 atoms): 1,626 to 2,981 s each on 4 vCPUs (AMD EPYC).", "relaxation of the sheet on the film with PET-MAD and D3, 16 runs (183 atoms): 457 to 768 s each on 4 vCPUs (AMD EPYC).", "r²SCAN+rVV10 relaxation of the stack in our DFT code, 16 runs (183 atoms): 88 to 187 s each on 16 vCPUs (AMD EPYC, Intel Xeon)."]}